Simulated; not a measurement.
{"formula": "Ba4PoSe3", "space_group": "Pmmm", "property": "effective masses", "method": {"name": "r²SCAN+rVV10 without spin–orbit coupling or phonons, as the bare bands' conductivity masses, averaged over each edge's carriers at 300 K", "program": "The DFT code and BoltzTraP2 26.3.1", "known_error": "Without spin–orbit coupling, masses in compounds of Tl, Pb, Bi, Po or At can be far off, and in our tests on two lead chalcogenides were about four times the measured ones or more."}, "notes": ["A carrier's mass is the harmonic mean over directions.", "The distance to the next band is the least at one k-point, among the states within 0.1 eV of the edge.", "Spin–orbit coupling on its heavy atoms can change the masses markedly.", "Coordinates of k are in the reciprocal axes of the conventional cell.", "The remaining notes are on the crystal's structure and ground state.", "Nearly all the compounds of Po from which the hull is built are copies of like elements' compounds, so a missing competing phase is likelier than usual.", "Without spin–orbit coupling, the gap in r²SCAN+rVV10 of a compound of Pb, Bi or Po can be far wider than the real one, as it is in PbTe and Bi₂Te₃.", "With spin–orbit coupling a gap in r²SCAN+rVV10 is usually too narrow, so it needn't be nearer the real one than the gap without."], "values": {"electron_mass_mₑ": 0.43, "electron_masses_by_direction_mₑ": {"along b": 0.39, "along a": 0.45, "along c": 0.46}, "electron_density_of_states_mass_mₑ": 0.77, "effective_density_of_conduction_states_at_300_K_per_cm3": 1.7e+19, "conduction_bottom_at": "zone-boundary point k = (0.5, 0, 0)", "distance_to_the_next_conduction_band_eV": 0.01, "hole_mass_mₑ": 0.62, "hole_masses_by_direction_mₑ": {"along a": 0.34, "along c": 0.84, "along b": 1.4}, "hole_density_of_states_mass_mₑ": 0.76, "effective_density_of_valence_states_at_300_K_per_cm3": 1.7e+19, "valence_top_at": "Γ", "distance_to_the_next_valence_band_eV": 0.01}, "structure": {"cell": {"a": 4.756, "b": 6.772, "c": 9.557}, "sites": [["Ba", "1a", 0, 0, 0], ["Ba", "1c", 0, 0, 0.5], ["Ba", "2t", 0.5, 0.5, 0.2664], ["Po", "1e", 0, 0.5, 0], ["Se", "1g", 0, 0.5, 0.5], ["Se", "2s", 0.5, 0, 0.2541]], "relaxed_in": "r²SCAN+rVV10", "starting_structure": "a guess, made by putting other elements into another crystal's structure, with its cell estimated from like compounds, by learned potentials and a fit to DFT's volumes"}, "ground_state": {"method": "r²SCAN+rVV10", "program": "dft", "energy_above_hull_meV_per_atom": 32, "magnetic_order": "none"}, "run_times": {"this_property": ["r²SCAN+rVV10 single point with band energies (8 atoms, 36 k-points, bands at 42 k-points): 36 s on 4 vCPUs (Intel Xeon).", "r²SCAN+rVV10 single point with band energies, 5 runs (8 atoms, 36 k-points): from 11 s (bands at 252 k-points) to 45 s (bands at 250 k-points) on 16 vCPUs, summing to 2.5 min.", "BoltzTraP2, band interpolation and Boltzmann transport (8 atoms, 6 bands, 693 irreducible k-points): 16 s on 4 vCPUs (Intel Xeon).", "Together these used 43 vCPU-minutes."]}}